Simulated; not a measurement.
{"fragment": "SiC", "formula": "SiC", "face": "NiAl(110)", "about": "Part of a survey of atoms and small clusters of C, B, Si and P, some with N or O, which a precursor or co-reactant might leave in the thermal atomic layer deposition of NiAl on itself. The slab was cut from the crystal at rev-vdW-DF2's lattice (a = 2.881 Å), and is 6.2 Å thick, with its lowest 50% of atoms held and Al and Ni outermost. In rev-vdW-DF2 it had the lowest surface energy of 8 endings of 5 low-index faces that aren't polar, each in its smallest cell, at chemical potentials midway between those of the film's equilibria with its two neighbouring solids. In rev-vdW-DF2's tests of this slab with Cl, CO and an adatom, a finer k-mesh than the energies' moved an energy of adsorption by up to 0.02 eV (1.2%), a wider cell (where the site was the same) by 0.01 eV (1.1%), and more held layers by 0.04 eV (2.9%), where the percentages are of those energies' mean size.", "method": "Plane-wave PAW DFT. rev-vdW-DF2 made the structures and vibrations, from starts that learned potentials proposed, and r²SCAN+rVV10, optB88-vdW and RPBE are single points on those structures. optB88-vdW is close kin to rev-vdW-DF2, so their agreement shows little, and RPBE has no dispersion, so it binds large fragments too weakly. A star marks what is adsorbed. Each fragment is alone in its cell on a clean face, where a film that grows is crowded and rough. Energies are electronic, with no zero-point energy unless they say so. The slab is Al32Ni32, with its lowest 32 atoms held, in a cell of 0.94 nm² by 22.5 Å, with a dipole correction. Its k-mesh is 2×2 shifted for structures and 3×3 for energies, which are extrapolated from a Gaussian smearing of 0.2 eV. Each energy had a search for lower electronic states. rev-vdW-DF2's also tested for a magnet, and the other methods have spin only where it found one. Free molecules and solids were relaxed in rev-vdW-DF2 too, in cells and meshes of their own, and each method has one cutoff for them and the slab. Atoms count as bonded within 1.22 times the sum of their covalent radii plus 0.1 Å, and hollows of different stacking aren't told apart. Wavenumbers are with the slab held still, so by the reduced mass the stretch of a bond to one of its atoms is too low, by up to about half where that atom is much the lighter.", "search": "The learned potential PET-MAD relaxed 40 starts, which were made by docking it at random sites. It then tried 16 changes to the lowest. Another learned potential relaxed 48 more starts. DFT relaxed 3 of the proposed structures.", "known_errors": ["Against 9 binding energies of H, O and small molecules on Ru, Rh and Ir, derived from measurements, the mean absolute error was 0.33 eV (29% of the mean size) in rev-vdW-DF2, 0.49 (43%) in r²SCAN+rVV10, 0.33 (29%) in optB88-vdW and 0.29 (25%) in RPBE. In rev-vdW-DF2, all of them were too strong. RPBE's error is mostly that of NH₃ and two alkanes, which it binds too weakly or not at all. In rev-vdW-DF2, 7 differences between them of over 0.2 eV (0.61 on average) were 25% off, and 100% had the right sign. So rev-vdW-DF2 missed our pass mark (0.2 eV and 25%, with differences under 50% off and 85% right in sign). Trends between faces are barely tested. No measured case had a halogen, a precursor or a large ligand, or was on Mo or a compound.", "No measured case had B, Si, P, a bare cluster or a C–C scission, and the error in an energy of formation grows with each atom.", "A random 75 early fragments were searched again, about three times as hard and from another seed. In rev-vdW-DF2 that found a state over 0.1 eV lower (3% of a mean formation energy) in 6 of them, by at most 0.8 eV. The larger ones among them had had about 50 to 65 starts on PET-MAD, where later ones have 112."], "formation_energy_eV": {"reaction": "CH4(g) + SiH4(g) → SiC* + 4 H2(g)", "rev-vdW-DF2": 2.09, "r²SCAN+rVV10": 2.29, "optB88-vdW": 2.17, "RPBE": 2.68, "range": "0.59 eV, 26% of their mean size (0.20 eV without RPBE)", "signs": "agree"}, "in_rev-vdW-DF2": {"bonded": "C to 2 Al and 2 Ni; Si to 2 Al and 1 Ni", "bonds_to_the_slab_Å": {"C1–Ni(s)": [1.9, 2.0], "C1–Al(s)": [2.14, 2.15], "Si2–Ni(s)": [2.38], "Si2–Al(s)": [2.67, 2.9]}, "own_bonds_Å": {"C1–Si2": 1.83}, "bader_charge_e": -1.38, "bader_charges_e": {"C1": -2.12, "Si2": 0.74}, "work_function_eV": {"clean": 4.89, "with_it": 4.89}, "d_band_centre_of_the_bonded_atoms_when_clean_eV": -1.53, "largest_move_of_a_slab_atom_Å": 0.35, "wavenumbers_cm-1": "118 155 270 375 409 787", "poses_and_their_eV_above_it_on_the_structures_mesh": [["C to 2 Al and 2 Ni; Si to 2 Al and 1 Ni", 0.0], ["C to 2 Al and 1 Ni; Si to 2 Al and 2 Ni", 0.1], ["C to 2 Al and 1 Ni; Si to 2 Al and 1 Ni", 0.31]], "structure_Å": "C1 0.00 0.00 0.80; Si2 0.08 1.38 1.99; Al(s) -1.66 1.09 -0.01; Al(s) 1.62 -1.19 0.05; Ni(s) 1.15 1.34 -0.14; Ni(s) -0.95 -1.42 -0.02; Al(s) 0.04 3.52 0.03"}, "run_times": ["a search for a fragment's poses with the learned potential PET-MAD (66 atoms): 117 s on 16 vCPUs (Intel Xeon).", "relaxations with a learned potential, and not DFT (66 atoms): 5 s on one shared H100.", "rev-vdW-DF2 relaxation of a slab, 4 runs (64 to 66 atoms): 23 to 51 s each on 16 vCPUs (AMD EPYC, Intel Xeon).", "rev-vdW-DF2 single point on a slab, with a search for lower electronic states, 3 runs (64 to 66 atoms): 11 to 289 s each on 16 vCPUs (AMD EPYC, Intel Xeon).", "r²SCAN+rVV10 single point on a slab, with a search for lower electronic states, 2 runs (64 to 66 atoms): 71 to 228 s each on 16 vCPUs (AMD EPYC, Intel Xeon).", "optB88-vdW single point on a slab, with a search for lower electronic states, 2 runs (64 to 66 atoms): 18 to 41 s each on 16 vCPUs (AMD EPYC, Intel Xeon).", "RPBE single point on a slab, with a search for lower electronic states, 2 runs (64 to 66 atoms): 17 to 19 s each on 16 vCPUs (AMD EPYC).", "rev-vdW-DF2 force constants of an adsorbate by finite differences in the DFT code (66 atoms): 91 s on 16 vCPUs (AMD EPYC)."]}